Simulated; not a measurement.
{"subject": "A step of wet etching: the Si–O bond of Si(OSiH₃)₂(OH)–OSiH₃, attacked in water by water, with 3 further water molecules", "context": "The cluster is a free molecule that stands for one site of SiO₂, with no lattice to hold it. The etchant is met in rinses and every aqueous bath. Clusters and etchants are crossed systematically, so this needn't be a workable etch, and one step's rate isn't a film's etch rate.", "cluster_smiles": "O[Si:1](O[SiH3])(O[SiH3])[O:2][SiH3]", "etchant_smiles": "[OH2:3]", "numbered_atoms": "1 is the centre, 2 leaves it, and 3 or an atom like it attacks. Protons on N, O, S and halogens are free to move, so the names are of the starting forms.", "total_charge": 0, "method": {"search": "A learned potential (OrbMol-v2), with a correction for the solvent that we fitted to DFT, searched at random for the complexes, intermediates and saddles, with protons passing directly or by way of the other molecules. It kept only paths on which the named etchant breaks the named bond, though a water may bind the centre too, and which leave the cluster's other bonds whole. So an attack by another of the molecules, on another bond or on a capping group may be faster. Most of that search ran on a quicker network that we taught to copy the potential, which then refined the lowest. All structures are closed shells, so no path by way of radicals, or of the solid's own electrons and holes, was searched.", "structures_and_vibrations": "B3LYP-D4 in PySCF, in a C-PCM continuum of water with SMD's radii (but at least 2 Å for metals), then converged the lowest candidates, followed each saddle downhill to both its ends by relaxations in short steps, and gave the vibrations, by differences of its forces. Its basis is def2-SVP on H to F, and def2-TZVP on heavier atoms without the main groups' f functions, with diffuse functions on N, chalcogens and halogens. Every structure, vibration and energy here is from DFT or beyond. ", "energies": "Final energies are single points by PySCF, in the def2-TZVPD basis with density fitting, in SMD's continuum of water at 25 °C, with SMD18's radii for Br and I and at least 2 Å for each metal. Elements past Kr have def2's scalar-relativistic core potentials, and there is no other relativity, no spin–orbit coupling and no counterpoise correction. The second continuum is C-PCM, with 1.2 times the van der Waals radii (1.32 Å for H, and at least 2.4 Å for metals) and no surface tensions. The values in a vacuum are on the same structures. There most ions with two or more negative charges don't bind their last electrons, which only the basis holds in. CCSD(T) is a composite estimate of its basis limit in a vacuum, with ωB97M-V's solvation energy added: Hartree–Fock in quadruple zeta, MP2's correlation extrapolated from triple and quadruple zeta (both by PySCF), and Psi4's DLPNO-CCSD(T) less its local MP2 in triple zeta, with its normal cut-offs, but for a tight one on pairs and looser ones on triples. The bases are jun-cc-pV(n+d)Z for H, B to F and Al to Cl, cc-pwCVnZ for the d block, and aug-cc-pwCVnZ less its highest diffuse shell for the heavier p block, with core potentials from Cu on. The d block's outer cores and the heavier p block's d shells are correlated, and other cores are frozen. On 14 small reactions of ours, the local approximation was 0.014 eV (0.6% of their mean size) from canonical CCSD(T) on average, and at most 0.04 eV (3%), and bound every complex a little too weakly.", "charges_and_bond_orders": "Charges, Wiberg's bond orders (both in intrinsic atomic orbitals) and frontier levels are ωB97M-V's in SMD. Atoms are numbered by their lines in that point's own structure, and angles are in degrees.", "free_energies": "A free energy adds to each method's energy the zero-point and thermal terms of a rigid rotor and harmonic oscillator, with Grimme's free-rotor entropy for soft modes, at 1 mol/L. Each state is the lowest arrangement that was found for it, with no symmetry number or entropy of conformers, so values are for one bond. Changes of conformer and of hydrogen bonds, the moves of protons away from an intermediate's centre or within the reactants' and products' complexes, and a metal's uptake of water are all taken to be fast.", "barriers_and_rates": "The barrier is the largest rise in free energy along the path, from the separate reactants, their complex, or any intermediate that is reached before that rise's top. B3LYP-D4, with estimated thermal terms, judges which minima off the path are so reached. But where such a minimum seemed deep enough to raise the barrier, and its way in lay within about 30 kJ/mol of that top, ωB97M-V at 25 °C settles it for all methods. Every method's barrier is along the path that is lowest by ωB97M-V, which needn't be its own lowest. Rates are Eyring's, with no tunnelling or recrossing. The continuum is that of pure water at 25 °C at every temperature, which is a rough stand-in for a hot or concentrated bath, and its own entropy is counted in the energy. Bringing molecules together costs a gas's entropy here, so a barrier from the separate reactants probably grows too fast with temperature, by roughly 15 kJ/mol in 100 K, and these rates give no reliable activation energy."}, "known_errors": "These calculations missed their check against measurements, in every method. On 31 measured rates of molecules in water, ωB97M-V's barriers are 13 kJ/mol (17%) off on average, which is over a hundredfold in rate. It orders 49 of 53 clearly different pairs of molecules' rates rightly, but its differences are about as far off as the measured ones are large. Against 19 etch rates of Si, Ge and their compounds, each taken as one site's barrier, it's 27 kJ/mol (30%) off, and orders only 16 of 21 clear pairs rightly, so it doesn't predict selectivities. Its 22 activation energies are 30 kJ/mol (51%) too low on average. No molecule tested an oxidation, fluoride's attack on Si, or any bond of Si or Ge but Si–O, and nothing tested HfO₂, ZrO₂, a low-k film or any III–V compound but AlN. For Si–O bonds, ωB97M-V's barriers are 13 kJ/mol (19%) too high on average for four methylsiloxanes with H₃O⁺ and OH⁻, but 30 (30%) too low against six etch rates of silica. In our own tests, three new searches in place of the one, with an earlier and less thorough way of following them up, moved 102 barriers by 4 kJ/mol (6%) on average, 13 of them by over 10, and by at most 26. Converging and vibrating the structures again in a triple-zeta basis on every atom moved 21 smaller cases' barriers by 1.2 kJ/mol (1.4%) on average, and by at most 4. The forces leave out the grid's response. Adding it, on a finer grid, moved 34 structures' free energies by 0.3 kJ/mol on average (0.4% of a typical barrier), and by at most 3.", "separate_reactants": {"about": "The zero of every level is the cluster alone at 1 mol/L, and the etchant together with its waters at 13.8 mol/L, which is pure water's 55.3 shared among such clusters, each in the continuum.", "cluster": {"centre": "Si2", "centre's_charge": 1.96, "centre's_neighbours": [{"atoms": "Si2–O7", "group": "O(Si), which leaves", "length_ang": 1.622, "bond_order": 0.72, "charge": -1.02, "hydrogen_bonds_accepted": 0}, {"atoms": "Si2–O1", "group": "OH", "length_ang": 1.63, "bond_order": 0.76, "charge": -0.91, "hydrogen_bonds_accepted": 0, "angle_from_the_leaving_atom": 111}, {"atoms": "Si2–O3", "group": "O(Si)", "length_ang": 1.622, "bond_order": 0.72, "charge": -1.02, "hydrogen_bonds_accepted": 0, "angle_from_the_leaving_atom": 109}, {"atoms": "Si2–O5", "group": "O(Si)", "length_ang": 1.616, "bond_order": 0.73, "charge": -1.02, "hydrogen_bonds_accepted": 0, "angle_from_the_leaving_atom": 110}], "highest_filled_eV": -11.045, "lowest_empty_eV": 0.694}, "etchant_with_its_waters": {"molecules": "4 H₂O", "highest_filled_eV": -11.552}}, "mechanism": "associative: the centre takes a new group, and the bond breaks afterwards", "lowest_path_found": [{"point": "the reactants' complex", "molecules": "Si₄H₁₀O₄ + 4 H₂O", "free_energy_at_25_C_kJ_per_mol": {"ωB97M-V": 18.1, "PBE0-D3(BJ)": 14.0, "r²SCAN-D4": 12.9, "LC-ωPBE-D3(BJ)": 17.6, "CCSD(T)": 22.3, "ωB97M-V in C-PCM": 21.3}, "energy_without_thermal_terms_by_ωB97M-V_kJ_per_mol": -35.9, "centre": "Si2", "centre's_charge": 1.94, "centre's_neighbours": [{"atoms": "Si2–O7", "group": "O(Si), which leaves", "length_ang": 1.616, "bond_order": 0.74, "charge": -1.01, "hydrogen_bonds_accepted": 0}, {"atoms": "Si2–O1", "group": "OH", "length_ang": 1.625, "bond_order": 0.77, "charge": -0.91, "hydrogen_bonds_accepted": 1, "angle_from_the_leaving_atom": 108}, {"atoms": "Si2–O3", "group": "O(Si)", "length_ang": 1.619, "bond_order": 0.73, "charge": -1.01, "hydrogen_bonds_accepted": 0, "angle_from_the_leaving_atom": 110}, {"atoms": "Si2–O5", "group": "O(Si)", "length_ang": 1.636, "bond_order": 0.7, "charge": -1.01, "hydrogen_bonds_accepted": 1, "angle_from_the_leaving_atom": 109}]}, {"point": "saddle 1", "what": "Between the two ends of its descents, Si2–O11 forms.", "unstable_mode_per_cm": "90i", "that_mode_mostly_changes": ["Si2–O11"], "free_energy_at_25_C_kJ_per_mol": {"ωB97M-V": 52.7, "PBE0-D3(BJ)": 60.9, "r²SCAN-D4": 53.3, "LC-ωPBE-D3(BJ)": 60.3, "CCSD(T)": 59.8, "ωB97M-V in C-PCM": 56.2}, "energy_without_thermal_terms_by_ωB97M-V_kJ_per_mol": -7.6, "centre": "Si2", "centre's_charge": 1.88, "centre's_neighbours": [{"atoms": "Si2–O7", "group": "O(Si), which leaves", "length_ang": 1.687, "bond_order": 0.61, "charge": -1.02, "hydrogen_bonds_accepted": 0}, {"atoms": "Si2–O1", "group": "OH", "length_ang": 1.635, "bond_order": 0.78, "charge": -0.91, "hydrogen_bonds_accepted": 0, "angle_from_the_leaving_atom": 98}, {"atoms": "Si2–O3", "group": "O(Si)", "length_ang": 1.645, "bond_order": 0.69, "charge": -1.02, "hydrogen_bonds_accepted": 0, "angle_from_the_leaving_atom": 98}, {"atoms": "Si2–O5", "group": "O(Si)", "length_ang": 1.645, "bond_order": 0.69, "charge": -1.02, "hydrogen_bonds_accepted": 0, "angle_from_the_leaving_atom": 99}, {"atoms": "Si2–O11", "group": "OH₂", "length_ang": 2.258, "bond_order": 0.23, "charge": -0.74, "hydrogen_bonds_accepted": 0, "angle_from_the_leaving_atom": 176}]}, {"point": "intermediate 1", "what": "an adduct", "molecules": "Si₄H₁₂O₅ + 3 H₂O", "free_energy_at_25_C_kJ_per_mol": {"ωB97M-V": 51.6, "PBE0-D3(BJ)": 54.8, "r²SCAN-D4": 48.7, "LC-ωPBE-D3(BJ)": 53.2, "CCSD(T)": 59.9, "ωB97M-V in C-PCM": 54.8}, "energy_without_thermal_terms_by_ωB97M-V_kJ_per_mol": -9.1, "centre": "Si2", "centre's_charge": 1.87, "centre's_neighbours": [{"atoms": "Si2–O7", "group": "O(Si), which leaves", "length_ang": 1.658, "bond_order": 0.68, "charge": -1.02, "hydrogen_bonds_accepted": 0}, {"atoms": "Si2–O1", "group": "OH₂", "length_ang": 1.947, "bond_order": 0.37, "charge": -0.71, "hydrogen_bonds_accepted": 0, "angle_from_the_leaving_atom": 84}, {"atoms": "Si2–O3", "group": "O(Si)", "length_ang": 1.655, "bond_order": 0.68, "charge": -1.01, "hydrogen_bonds_accepted": 0, "angle_from_the_leaving_atom": 120}, {"atoms": "Si2–O5", "group": "O(Si)", "length_ang": 1.722, "bond_order": 0.59, "charge": -1.03, "hydrogen_bonds_accepted": 0, "angle_from_the_leaving_atom": 95}, {"atoms": "Si2–O10", "group": "OH", "length_ang": 1.677, "bond_order": 0.69, "charge": -0.87, "hydrogen_bonds_accepted": 1, "angle_from_the_leaving_atom": 119}]}, {"point": "saddle 2", "what": "Between the two ends of its descents, H27 moves from O1 to O9.", "unstable_mode_per_cm": "412i", "that_mode_mostly_changes": ["O9–H27", "O1–H27"], "free_energy_at_25_C_kJ_per_mol": {"ωB97M-V": 77.4, "PBE0-D3(BJ)": 74.3, "r²SCAN-D4": 65.0, "LC-ωPBE-D3(BJ)": 74.4, "CCSD(T)": 89.5, "ωB97M-V in C-PCM": 83.7}, "energy_without_thermal_terms_by_ωB97M-V_kJ_per_mol": 18.0, "note": "By ωB97M-V, with the thermal terms, it lies under a neighbouring minimum, and so is no barrier from that side.", "centre": "Si2", "centre's_charge": 1.87, "centre's_neighbours": [{"atoms": "Si2–O7", "group": "O(Si), which leaves", "length_ang": 1.758, "bond_order": 0.54, "charge": -1.01, "hydrogen_bonds_accepted": 1}, {"atoms": "Si2–O1", "group": "OH₂", "length_ang": 1.747, "bond_order": 0.55, "charge": -0.75, "hydrogen_bonds_accepted": 0, "angle_from_the_leaving_atom": 87}, {"atoms": "Si2–O3", "group": "O(Si)", "length_ang": 1.674, "bond_order": 0.66, "charge": -1.01, "hydrogen_bonds_accepted": 0, "angle_from_the_leaving_atom": 91}, {"atoms": "Si2–O5", "group": "O(Si)", "length_ang": 1.74, "bond_order": 0.56, "charge": -1.03, "hydrogen_bonds_accepted": 0, "angle_from_the_leaving_atom": 174}, {"atoms": "Si2–O10", "group": "OH", "length_ang": 1.676, "bond_order": 0.71, "charge": -0.9, "hydrogen_bonds_accepted": 0, "angle_from_the_leaving_atom": 92}], "other_changing_bonds": [{"atoms": "O1–H27", "length_ang": 1.18, "bond_order": 0.43}, {"atoms": "O9–H27", "length_ang": 1.23, "bond_order": 0.4}]}, {"point": "intermediate 2", "what": "an adduct", "molecules": "Si₄H₁₁O₅⁻ + H₃O⁺ + 2 H₂O", "free_energy_at_25_C_kJ_per_mol": {"ωB97M-V": 82.1, "PBE0-D3(BJ)": 79.7, "r²SCAN-D4": 69.9, "LC-ωPBE-D3(BJ)": 82.1, "CCSD(T)": 94.1, "ωB97M-V in C-PCM": 89.0}, "energy_without_thermal_terms_by_ωB97M-V_kJ_per_mol": 10.3, "centre": "Si2", "centre's_charge": 1.85, "centre's_neighbours": [{"atoms": "Si2–O7", "group": "O(Si), which leaves", "length_ang": 1.814, "bond_order": 0.48, "charge": -0.98, "hydrogen_bonds_accepted": 1}, {"atoms": "Si2–O1", "group": "OH", "length_ang": 1.692, "bond_order": 0.67, "charge": -0.87, "hydrogen_bonds_accepted": 1, "angle_from_the_leaving_atom": 88}, {"atoms": "Si2–O3", "group": "O(Si)", "length_ang": 1.673, "bond_order": 0.65, "charge": -1.01, "hydrogen_bonds_accepted": 0, "angle_from_the_leaving_atom": 89}, {"atoms": "Si2–O5", "group": "O(Si)", "length_ang": 1.746, "bond_order": 0.56, "charge": -1.03, "hydrogen_bonds_accepted": 0, "angle_from_the_leaving_atom": 178}, {"atoms": "Si2–O10", "group": "OH", "length_ang": 1.695, "bond_order": 0.66, "charge": -0.88, "hydrogen_bonds_accepted": 1, "angle_from_the_leaving_atom": 89}]}, {"point": "saddle 3", "what": "Between the two ends of its descents, H26 moves from O10 to O7.", "unstable_mode_per_cm": "549i", "that_mode_mostly_changes": ["O10–H26", "O7–H26"], "free_energy_at_25_C_kJ_per_mol": {"ωB97M-V": 74.6, "PBE0-D3(BJ)": 70.1, "r²SCAN-D4": 62.1, "LC-ωPBE-D3(BJ)": 73.0, "CCSD(T)": 84.7, "ωB97M-V in C-PCM": 76.7}, "energy_without_thermal_terms_by_ωB97M-V_kJ_per_mol": 15.8, "note": "By ωB97M-V, with the thermal terms, it lies under a neighbouring minimum, and so is no barrier from that side.", "centre": "Si2", "centre's_charge": 1.87, "centre's_neighbours": [{"atoms": "Si2–O7", "group": "OH(Si), which leaves", "length_ang": 1.854, "bond_order": 0.43, "charge": -0.9, "hydrogen_bonds_accepted": 0}, {"atoms": "Si2–O1", "group": "OH", "length_ang": 1.684, "bond_order": 0.68, "charge": -0.87, "hydrogen_bonds_accepted": 1, "angle_from_the_leaving_atom": 87}, {"atoms": "Si2–O3", "group": "O(Si)", "length_ang": 1.731, "bond_order": 0.58, "charge": -1.02, "hydrogen_bonds_accepted": 0, "angle_from_the_leaving_atom": 177}, {"atoms": "Si2–O5", "group": "O(Si)", "length_ang": 1.67, "bond_order": 0.65, "charge": -1.01, "hydrogen_bonds_accepted": 0, "angle_from_the_leaving_atom": 85}, {"atoms": "Si2–O11", "group": "OH", "length_ang": 1.684, "bond_order": 0.68, "charge": -0.87, "hydrogen_bonds_accepted": 1, "angle_from_the_leaving_atom": 87}], "other_changing_bonds": [{"atoms": "O7–H26", "length_ang": 1.2, "bond_order": 0.42}, {"atoms": "O10–H26", "length_ang": 1.215, "bond_order": 0.41}], "other_imaginary_modes_counted_as_real_per_cm": ["19i", "7i"]}, {"point": "intermediate 3", "what": "an adduct", "molecules": "Si₄H₁₂O₅ + 3 H₂O", "free_energy_at_25_C_kJ_per_mol": {"ωB97M-V": 69.1, "PBE0-D3(BJ)": 71.9, "r²SCAN-D4": 65.1, "LC-ωPBE-D3(BJ)": 71.5, "CCSD(T)": 78.2, "ωB97M-V in C-PCM": 70.7}, "energy_without_thermal_terms_by_ωB97M-V_kJ_per_mol": 6.1, "centre": "Si2", "centre's_charge": 1.88, "centre's_neighbours": [{"atoms": "Si2–O7", "group": "OH(Si), which leaves", "length_ang": 2.017, "bond_order": 0.32, "charge": -0.85, "hydrogen_bonds_accepted": 0}, {"atoms": "Si2–O1", "group": "OH", "length_ang": 1.668, "bond_order": 0.7, "charge": -0.88, "hydrogen_bonds_accepted": 1, "angle_from_the_leaving_atom": 86}, {"atoms": "Si2–O3", "group": "O(Si)", "length_ang": 1.696, "bond_order": 0.62, "charge": -1.03, "hydrogen_bonds_accepted": 0, "angle_from_the_leaving_atom": 179}, {"atoms": "Si2–O5", "group": "O(Si)", "length_ang": 1.653, "bond_order": 0.67, "charge": -1.01, "hydrogen_bonds_accepted": 0, "angle_from_the_leaving_atom": 82}, {"atoms": "Si2–O11", "group": "OH", "length_ang": 1.669, "bond_order": 0.7, "charge": -0.87, "hydrogen_bonds_accepted": 1, "angle_from_the_leaving_atom": 84}]}, {"point": "saddle 4", "what": "Between the two ends of its descents, Si2–O7 breaks.", "unstable_mode_per_cm": "123i", "that_mode_mostly_changes": ["Si2–O7"], "free_energy_at_25_C_kJ_per_mol": {"ωB97M-V": 74.7, "PBE0-D3(BJ)": 78.0, "r²SCAN-D4": 72.4, "LC-ωPBE-D3(BJ)": 79.6, "CCSD(T)": 82.0, "ωB97M-V in C-PCM": 75.6}, "energy_without_thermal_terms_by_ωB97M-V_kJ_per_mol": 16.4, "centre": "Si2", "centre's_charge": 1.91, "centre's_neighbours": [{"atoms": "Si2–O7", "group": "OH(Si), which leaves", "length_ang": 2.301, "bond_order": 0.2, "charge": -0.87, "hydrogen_bonds_accepted": 0}, {"atoms": "Si2–O1", "group": "OH", "length_ang": 1.656, "bond_order": 0.72, "charge": -0.87, "hydrogen_bonds_accepted": 1, "angle_from_the_leaving_atom": 80}, {"atoms": "Si2–O3", "group": "O(Si)", "length_ang": 1.661, "bond_order": 0.67, "charge": -1.02, "hydrogen_bonds_accepted": 0, "angle_from_the_leaving_atom": 177}, {"atoms": "Si2–O5", "group": "O(Si)", "length_ang": 1.637, "bond_order": 0.69, "charge": -1.01, "hydrogen_bonds_accepted": 0, "angle_from_the_leaving_atom": 77}, {"atoms": "Si2–O11", "group": "OH", "length_ang": 1.655, "bond_order": 0.72, "charge": -0.87, "hydrogen_bonds_accepted": 1, "angle_from_the_leaving_atom": 79}]}, {"point": "the products' complex", "molecules": "Si₃H₈O₄ + SiH₄O + 3 H₂O", "free_energy_at_25_C_kJ_per_mol": {"ωB97M-V": 25.6, "PBE0-D3(BJ)": 21.1, "r²SCAN-D4": 18.7, "LC-ωPBE-D3(BJ)": 26.4, "CCSD(T)": 32.0, "ωB97M-V in C-PCM": 29.9}, "energy_without_thermal_terms_by_ωB97M-V_kJ_per_mol": -31.0, "centre": "Si2", "centre's_charge": 1.94, "centre's_neighbours": [{"atoms": "Si2–O7", "group": "OH(Si), which leaves", "length_ang": 3.517, "bond_order": 0, "charge": -0.9, "hydrogen_bonds_accepted": 1}, {"atoms": "Si2–O1", "group": "OH", "length_ang": 1.63, "bond_order": 0.77, "charge": -0.93, "hydrogen_bonds_accepted": 0}, {"atoms": "Si2–O3", "group": "O(Si)", "length_ang": 1.619, "bond_order": 0.73, "charge": -1.01, "hydrogen_bonds_accepted": 0}, {"atoms": "Si2–O5", "group": "O(Si)", "length_ang": 1.626, "bond_order": 0.72, "charge": -1.02, "hydrogen_bonds_accepted": 0}, {"atoms": "Si2–O11", "group": "OH", "length_ang": 1.634, "bond_order": 0.75, "charge": -0.91, "hydrogen_bonds_accepted": 1}], "imaginary_modes_counted_as_real_per_cm": ["13i"]}], "barrier": {"at_25_C_kJ_per_mol": {"ωB97M-V": 82.1, "PBE0-D3(BJ)": 79.7, "r²SCAN-D4": 72.4, "LC-ωPBE-D3(BJ)": 82.1, "CCSD(T)": 94.1, "ωB97M-V in C-PCM": 89.0}, "range_over_the_methods_kJ_per_mol": 21.7, "that_range_as_percent_of_ωB97M-V's_barrier": 26, "by_ωB97M-V_it_runs": "from the separate reactants to intermediate 2", "its_parts_by_ωB97M-V_kJ_per_mol": {"energy_in_a_vacuum": 12.5, "the_continuum": -2.2, "zero_point_energy": 15.3, "thermal_enthalpy": -7.0, "minus_T_times_entropy": 63.5}, "the_same_rise_by_the_structures'_B3LYP-D4_kJ_per_mol": 90.4}, "rates": [{"celsius": 25, "barrier_by_ωB97M-V_kJ_per_mol": 82.1, "log10_of_the_rate_per_second_in_pure_water": {"ωB97M-V": -1.6, "PBE0-D3(BJ)": -1.2, "r²SCAN-D4": 0.1, "LC-ωPBE-D3(BJ)": -1.6, "CCSD(T)": -3.7, "ωB97M-V in C-PCM": -2.8}}, {"celsius": 80, "barrier_by_ωB97M-V_kJ_per_mol": 93.4, "log10_of_the_rate_per_second_in_pure_water": {"ωB97M-V": -0.9, "PBE0-D3(BJ)": -0.6, "r²SCAN-D4": 0.7, "LC-ωPBE-D3(BJ)": -0.9, "CCSD(T)": -2.7, "ωB97M-V in C-PCM": -2.0}}, {"celsius": 160, "barrier_by_ωB97M-V_kJ_per_mol": 109.6, "log10_of_the_rate_per_second_in_pure_water": {"ωB97M-V": -0.3, "PBE0-D3(BJ)": 0.0, "r²SCAN-D4": 1.2, "LC-ωPBE-D3(BJ)": -0.3, "CCSD(T)": -1.7, "ωB97M-V in C-PCM": -1.1}}], "net_reaction": {"about": "That bond's reaction with the neutral reagent, between separate molecules in the continuum with no explicit water, each at 1 mol/L but for water, which is pure. Against eight measured equilibria, ωB97M-V's net reactions are 28 kJ/mol (109%) too favourable for the four in which HF replaces a borate's OH, and 6 (47%) off on average for the rest.", "smiles": "O + O[Si](O[SiH3])(O[SiH3])O[SiH3] >> O[SiH3] + O[Si](O)(O[SiH3])O[SiH3]", "free_energy_at_25_C_kJ_per_mol": {"ωB97M-V": 3.9, "PBE0-D3(BJ)": 5.3, "r²SCAN-D4": 3.0, "LC-ωPBE-D3(BJ)": 7.3, "CCSD(T)": 6.0, "ωB97M-V in C-PCM": 4.2}, "energy_without_thermal_terms_by_ωB97M-V_kJ_per_mol": 19.4}, "other_saddles_or_held_points": {"about": "These are the structures' own B3LYP-D4 energies, with no thermal terms, above the reactants' complex. None is on the paths above.", "list": [{"between": ["intermediate 2", "an adduct"], "is_a_saddle": true, "energy_kJ_per_mol": 77.6, "changing_bonds_ang": ["O–H 1.21", "O–H 1.20"]}, {"between": ["the products' complex", "intermediate 2"], "is_a_saddle": true, "energy_kJ_per_mol": 79.1, "changing_bonds_ang": ["O–H 1.56", "O–H 1.20", "O–H 1.21", "O–H 1.02"]}, {"between": ["the reactants' complex", "intermediate 2"], "is_a_saddle": true, "energy_kJ_per_mol": 81.8, "changing_bonds_ang": ["O–H 1.55", "O–H 1.20", "O–H 1.21", "O–H 1.03"]}, {"between": ["intermediate 1", "an adduct"], "is_a_saddle": true, "energy_kJ_per_mol": 89.6, "changing_bonds_ang": ["O–H 1.53", "O–H 1.54", "O–H 1.03", "O–H 1.22", "O–H 1.20", "O–H 1.03"]}, {"between": ["intermediate 3", "intermediate 1"], "is_a_saddle": true, "energy_kJ_per_mol": 90.2, "changing_bonds_ang": ["O–H 1.53", "O–H 1.54", "O–H 1.03", "O–H 1.22", "O–H 1.03", "O–H 1.20"]}]}, "starts_in_the_search": 9988, "series": ["Si–OSiH₃, with OH or OSiH₃ on the centre, in which what changes is the number of OSiH₃ groups on the centre", "Si(OSiH₃)₂R–OSiH₃, in which what changes is the group R on the centre", "Si(OH)–OSiH₃, with OSiH₃ or NHSiH₃ on the centre, in which what changes is the number of NHSiH₃ groups on the centre", "M(OSiH₃)₂(OH)–OSiH₃, in which what changes is the element M", "Si(OSiH₃)₂(OH)–OSiH₃ with each etchant"], "structures_ang": {"the separate cluster": ["O -2.136 1.673 -0.412", "Si -0.853 0.694 -0.181", "O -0.679 -0.334 -1.424", "Si -0.400 -1.881 -1.924", "O -1.164 -0.119 1.180", "Si -0.639 -0.753 2.608", "O 0.509 1.562 -0.025", "Si 2.131 1.660 -0.311", "H -2.162 2.243 -1.194", "H -0.120 -2.741 -0.749", "H 0.766 -1.879 -2.837", "H -1.598 -2.378 -2.639", "H -0.802 -2.225 2.562", "H 0.788 -0.408 2.813", "H -1.459 -0.191 3.706", "H 2.403 2.894 -1.083", "H 2.575 0.473 -1.080", "H 2.839 1.712 0.989"], "the reactants' complex": ["O 1.096 1.236 0.386", "Si 0.225 0.030 1.039", "O 1.095 -0.802 2.122", "Si 1.199 -1.586 3.569", "O -0.267 -0.999 -0.134", "Si 0.043 -2.523 -0.713", "O -1.067 0.682 1.756", "Si -2.665 1.086 1.723", "O -0.546 2.999 -1.060", "O 0.845 -0.034 -3.496", "O 2.682 0.572 -1.595", "O -1.503 0.684 -2.250", "H 1.749 0.993 -0.343", "H 1.163 -3.047 3.329", "H 0.063 -1.190 4.436", "H 2.481 -1.212 4.210", "H -0.292 -3.525 0.326", "H 1.474 -2.640 -1.077", "H -0.810 -2.715 -1.905", "H -2.804 2.487 1.259", "H -3.391 0.179 0.804", "H -3.200 0.955 3.097", "H 0.069 2.504 -0.474", "H -1.259 1.558 -1.861", "H -1.166 3.439 -0.458", "H 2.047 0.332 -2.321", "H 0.954 0.466 -4.319", "H 3.172 -0.243 -1.404", "H -1.360 0.055 -1.521", "H -0.027 0.258 -3.127"], "saddle 1": ["O -0.541 1.104 0.132", "Si -0.224 -0.462 0.474", "O 0.926 -0.804 1.600", "Si 0.838 -1.259 3.183", "O -0.462 -1.587 -0.702", "Si -1.633 -2.719 -0.964", "O -1.590 -0.778 1.413", "Si -2.950 -0.003 1.887", "O 1.010 0.671 -3.346", "O 0.827 2.780 -1.583", "O 1.651 -0.186 -0.752", "O 2.908 2.126 0.095", "H 0.008 1.654 -0.470", "H 0.090 -0.264 3.988", "H 2.231 -1.340 3.683", "H 0.193 -2.587 3.321", "H -1.653 -3.723 0.127", "H -1.303 -3.391 -2.242", "H -2.971 -2.089 -1.075", "H -3.735 0.479 0.721", "H -3.778 -0.964 2.655", "H -2.635 1.159 2.757", "H 1.658 0.601 -4.065", "H 2.276 2.582 -0.504", "H 0.181 0.328 -3.716", "H 1.457 0.033 -1.690", "H 0.348 3.573 -1.869", "H 2.208 0.559 -0.424", "H 3.787 2.320 -0.266", "H 0.880 2.187 -2.367"], "intermediate 1": ["O -0.009 0.394 1.425", "Si 0.141 -0.164 -0.434", "O 1.760 -0.351 -0.147", "Si 2.832 -0.746 1.032", "O 0.238 -0.653 -2.082", "Si 1.460 -1.258 -2.984", "O -0.919 -1.357 0.015", "Si -1.688 -2.537 -0.841", "O 1.093 2.757 1.962", "O -0.448 1.364 -0.798", "O -2.812 2.298 0.271", "O -2.487 0.567 2.344", "H -0.940 0.395 1.801", "H 2.321 -1.867 1.858", "H 4.090 -1.160 0.367", "H 3.110 0.418 1.909", "H 2.539 -0.258 -3.202", "H 0.900 -1.634 -4.308", "H 2.065 -2.471 -2.374", "H -2.573 -1.962 -1.883", "H -0.725 -3.471 -1.474", "H -2.517 -3.290 0.130", "H 1.065 3.333 1.181", "H 2.038 2.615 2.129", "H 0.387 1.289 1.629", "H -0.495 1.511 -1.755", "H -2.704 3.224 0.533", "H -1.946 2.037 -0.126", "H -2.758 1.209 1.639", "H -3.016 -0.230 2.182"], "saddle 2": ["O 0.782 -0.893 0.709", "Si -0.560 0.223 0.629", "O -1.966 -0.336 -0.086", "Si -3.234 -1.212 0.491", "O -1.029 -0.361 2.199", "Si -1.386 0.305 3.643", "O 0.071 0.712 -0.938", "Si -0.537 0.455 -2.440", "O 2.148 -1.858 -1.025", "O -0.423 1.783 1.225", "O 3.695 -0.033 -2.040", "O 2.411 2.082 -0.948", "H 0.803 -1.449 1.505", "H -3.958 -0.502 1.574", "H -2.804 -2.544 0.981", "H -4.165 -1.405 -0.648", "H -2.462 1.326 3.549", "H -0.199 0.940 4.277", "H -1.860 -0.780 4.541", "H 0.457 1.001 -3.400", "H -0.718 -0.989 -2.739", "H -1.825 1.158 -2.664", "H 2.681 2.226 -0.029", "H 1.595 -2.251 -1.720", "H -0.152 2.434 0.561", "H 3.297 0.802 -1.672", "H 1.435 -1.338 -0.168", "H 2.742 -1.164 -1.472", "H 3.623 0.050 -3.003", "H 1.538 1.616 -0.892"], "intermediate 2": ["O 0.556 -1.394 -0.104", "Si -0.399 -0.069 0.339", "O -2.060 -0.190 0.173", "Si -3.252 -0.725 1.171", "O -0.433 -0.611 1.999", "Si -0.090 0.055 3.444", "O -0.312 0.487 -1.385", "Si -1.542 0.500 -2.481", "O 2.346 -1.716 -2.082", "O 0.303 1.398 0.814", "O 2.081 0.829 -2.114", "O 3.037 1.527 0.201", "H 0.759 -1.952 0.661", "H -3.350 0.088 2.408", "H -3.067 -2.151 1.537", "H -4.524 -0.591 0.418", "H 1.357 0.374 3.588", "H -0.446 -0.929 4.501", "H -0.862 1.300 3.703", "H -0.932 0.914 -3.774", "H -2.154 -0.837 -2.673", "H -2.601 1.482 -2.144", "H 3.610 0.846 0.588", "H 1.962 -2.165 -2.851", "H 0.259 2.075 0.122", "H 2.554 1.130 -1.262", "H 1.638 -1.722 -1.382", "H 2.319 -0.162 -2.227", "H 1.068 0.770 -1.855", "H 2.175 1.440 0.668"], "saddle 3": ["O 0.303 -1.270 -0.799", "Si -0.058 0.327 -0.405", "O 0.708 1.004 -1.801", "Si 1.832 1.001 -2.969", "O -1.544 0.960 -0.833", "Si -2.056 1.835 -2.132", "O -0.941 -0.342 1.082", "Si -2.574 -0.133 1.369", "O 2.114 0.315 2.983", "O 0.322 -1.612 2.702", "O 0.934 1.161 0.670", "O 1.238 -3.254 0.839", "H 0.775 -1.378 -1.637", "H 2.165 -0.395 -3.373", "H 3.086 1.660 -2.515", "H 1.323 1.727 -4.160", "H -1.384 3.154 -2.207", "H -3.511 2.051 -1.936", "H -1.851 1.100 -3.403", "H -2.807 -0.851 2.649", "H -3.416 -0.759 0.328", "H -2.937 1.287 1.564", "H 1.930 0.937 3.703", "H 1.060 -0.983 2.951", "H 0.734 -2.333 2.141", "H -0.324 -0.974 1.895", "H 1.706 0.716 2.175", "H 1.583 1.716 0.213", "H 0.711 -4.059 0.723", "H 0.879 -2.607 0.182"], "intermediate 3": ["O 0.624 -1.192 -0.972", "Si -0.041 0.278 -0.546", "O 0.656 1.135 -1.833", "Si 1.518 0.801 -3.182", "O -1.624 0.579 -0.913", "Si -2.405 1.456 -2.072", "O -0.874 -0.725 0.993", "Si -2.502 -0.658 1.401", "O 1.079 0.946 3.372", "O 0.863 -1.683 2.598", "O 0.663 1.186 0.664", "O 2.880 -1.741 0.694", "H 0.213 -1.969 -0.567", "H 0.822 -0.187 -4.047", "H 2.864 0.267 -2.847", "H 1.683 2.064 -3.943", "H -2.061 2.894 -1.967", "H -3.856 1.277 -1.832", "H -2.064 0.963 -3.427", "H -2.606 -1.413 2.673", "H -3.327 -1.318 0.369", "H -2.936 0.737 1.622", "H 0.305 1.260 3.864", "H 1.029 -0.831 3.070", "H 1.645 -1.793 2.003", "H -0.206 -1.156 1.655", "H 0.864 1.106 2.422", "H 1.257 1.867 0.314", "H 2.252 -1.559 -0.035", "H 3.288 -2.591 0.468"], "saddle 4": ["O 0.552 -1.172 -0.859", "Si 0.016 0.381 -0.654", "O 0.600 1.136 -2.013", "Si 1.720 1.473 -3.152", "O -1.589 0.624 -0.862", "Si -2.542 1.341 -2.006", "O -0.895 -0.619 1.207", "Si -2.540 -0.751 1.392", "O 1.866 0.820 3.056", "O 0.729 -1.689 2.972", "O 0.746 1.255 0.547", "O 2.064 -2.786 0.836", "H 0.975 -1.335 -1.717", "H 2.377 0.222 -3.610", "H 2.754 2.387 -2.603", "H 1.051 2.126 -4.302", "H -2.226 2.785 -2.115", "H -3.943 1.169 -1.559", "H -2.353 0.690 -3.323", "H -2.769 -1.513 2.648", "H -3.153 -1.497 0.270", "H -3.177 0.578 1.525", "H 1.443 1.423 3.686", "H 1.218 -0.852 3.155", "H 1.292 -2.172 2.321", "H -0.297 -1.048 1.896", "H 1.431 1.006 2.193", "H 1.300 1.976 0.208", "H 1.515 -2.250 0.220", "H 1.833 -3.707 0.643"], "the products' complex": ["O -1.344 -1.030 -0.849", "Si -1.204 0.492 -0.281", "O -2.599 1.248 -0.599", "Si -4.144 1.632 -0.183", "O -0.912 0.435 1.318", "Si -0.502 1.155 2.739", "O 0.914 -2.309 -0.085", "Si 1.255 -2.389 1.537", "O 0.976 0.209 -3.400", "O 2.635 -1.089 -1.698", "O -0.020 1.332 -1.032", "O 2.459 1.155 -0.097", "H -0.573 -1.613 -0.639", "H -5.079 0.675 -0.822", "H -4.428 3.003 -0.664", "H -4.298 1.571 1.290", "H 0.858 1.736 2.636", "H -0.528 0.124 3.800", "H -1.476 2.228 3.054", "H 1.800 -1.099 2.029", "H -0.020 -2.700 2.219", "H 2.248 -3.458 1.814", "H 0.312 -0.356 -3.821", "H 2.476 0.915 0.843", "H 2.094 -0.697 -2.433", "H 0.898 1.310 -0.631", "H 3.390 -1.535 -2.110", "H 0.504 0.650 -2.657", "H 2.704 0.332 -0.579", "H 1.603 -1.928 -0.700"]}, "run_times": ["search by a learned potential (OrbMol-v2) plus a model of solvation (30 atoms): 782 s on 32 vCPUs (AMD EPYC).", "convergence of saddles, with the descents to their ends, by B3LYP-D4 in C-PCM water, in PySCF, 10 runs (30 atoms): 311 to 1,540 s each on 16 vCPUs (AMD EPYC).", "relaxation of the lowest candidates by B3LYP-D4 in C-PCM water, in PySCF, 7 runs (30 atoms): 57 to 2,624 s each on 16 vCPUs (AMD EPYC, Intel Xeon).", "vibrations by B3LYP-D4 in C-PCM water, in PySCF, 9 runs (30 atoms): 594 to 912 s each on 32 vCPUs (AMD EPYC, Intel Xeon).", "search by a learned potential (OrbMol-v2) plus a model of solvation, 3 runs (12 to 18 atoms): 133 to 287 s each on 16 vCPUs (AMD EPYC).", "relaxation of the lowest candidates by B3LYP-D4 in C-PCM water, in PySCF (18 atoms): 395 s on 8 vCPUs (AMD EPYC).", "vibrations by B3LYP-D4 in C-PCM water, in PySCF, 2 runs (15 to 18 atoms): 145 to 315 s each on 16 vCPUs (AMD EPYC).", "relaxation of the lowest candidates by B3LYP-D4 in C-PCM water, in PySCF, 4 runs (3 to 15 atoms): 17 to 315 s each on 4 vCPUs (AMD EPYC, Intel Xeon).", "vibrations by B3LYP-D4 in C-PCM water, in PySCF, 3 runs (3 to 12 atoms): 7 to 235 s each on 4 vCPUs (AMD EPYC, Intel Xeon).", "search by a learned potential (OrbMol-v2) plus a model of solvation, 2 runs (3 to 6 atoms): 10 to 18 s each on 4 vCPUs (AMD EPYC).", "def2-TZVPD single points in PySCF, in four functionals in SMD water, and in ωB97M-V also in C-PCM and a vacuum, 9 runs (30 atoms): 496 to 751 s each on 8 vCPUs (AMD EPYC, Intel Xeon).", "def2-TZVPD single points in PySCF, in four functionals in SMD water, and in ωB97M-V also in C-PCM and a vacuum, 5 runs (3 to 18 atoms): 18 to 286 s each on 4 vCPUs (AMD EPYC)."]}